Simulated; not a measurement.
{"property": "migration barrier of a dopant or an impurity", "host": "Cu2O", "host_structure": "cuprite", "guest": "Ge", "defect": "interstitial Ge", "charge": 0, "unpaired_electrons": 0, "choice_of_charge": "A rough first look in r²SCAN tried the charges +4, +2 and 0, and set aside +4, for which it had no lowest form that held its carriers. This one was taken as the lowest of the rest over part of the gap. It needn't be the stable one at a given Fermi level.", "definition": "The highest point of the lowest path that was found on which the guest can travel without end in at least one direction, counted from the defect's lowest form (a form is a relaxed local minimum), at a fixed charge and spin. As for diffusion in equilibrium, the path needn't pass through that form, though a guest that starts there has to get out of it first. The guest may take a host atom's site while that atom stays beside it (within 3.3 Å for the lowest form, unless the path has a lower one, and about 4.7 Å on the way, or 0.3 Å more in the larger cell). It leaves out the energy to form the defect, and any trapping at others.", "method": "Plane-wave PAW DFT in our DFT code, on the host's r²SCAN lattice, with the supercell fixed and all atoms free. Forms were relaxed from many starts and joined by climbing-image elastic bands, in r²SCAN at 420 eV, in 96 sites with one mean-value k-point. The search then went on from its low forms and hops in 192 sites with one mean-value k-point. In all it took 294 relaxations and 266 bands in r²SCAN. r²SCAN's barrier is from single points on the deciding structures, at 520 eV with 2×2×2 k-points. HSE06's adds to each of those the change from r²SCAN to HSE06 in the 96-site cell, where both relaxed the forms and the bands. HSE06 had no search of its own. The barrier has no spin polarisation. Single points at 420 eV, with the searches' k-points, then tested the lowest form and the highest saddle against r²SCAN's triplet and, if that lay under 2.5 eV above, against a start with opposite spins. Warnings about magnetism can come from those. There is no zero-point, thermal, spin–orbit or added dispersion term.", "known_errors": "Against measured barriers of interstitials, r²SCAN missed 13 in covalent semiconductors, mostly silicon, by 0.11 eV on average (at worst 0.75 too low); 5 of H, Li and He in TiO₂, SnO₂ and In₂O₃ by 0.42 eV on average (at worst 1.15 too low); and 10 loosely measured ones, most in nitrides, by 0.43 eV on average (at worst 1.15 too low). HSE06 did about as well. None was of a halogen or in HfO₂, ZrO₂ or Al₂O₃, and a measured barrier can include trapping or be along a harder direction. The search can miss a lower form or path. A second one, with other random starts and twice the effort, moved 3 of 97 barriers by over 0.1 eV. VASP, on the same structures, came within 0.02 eV of 18 r²SCAN barriers of closed-shell defects in hosts with a gap, on average, and 0.11 at worst.", "doubts": ["Some of these results are doubtful; see the notes after them."], "migration_barrier_eV": {"r2SCAN": 0.82, "HSE06": 0.62}, "r2SCAN_barrier_is_for_travel": "in all three dimensions", "directions": {"about": "These are r²SCAN's as relaxed, and those by extent count from form A. Directions and planes are in the conventional cell, and stand for their equivalents, which together may span more dimensions than one path does. All but the lowest had a lighter search, and so are upper bounds.", "r2SCAN_barriers_by_extent_of_travel_eV": {"in all three dimensions": 0.84}}, "path": {"about": "Structures and energies here are r²SCAN's as relaxed, before the final single points, and energies count from form A. A letter stands for all of a form's copies by symmetry, and a hop may be taken either way. Up to five of the lowest forms are listed, with those on the path. Other atoms than those named may lie well off their sites.", "forms": {"A": {"r2SCAN_energy_eV": 0.0, "is": "Ge 1.0 Å from a site of Cu, with a displaced O atom 1.8 Å from it, and a host atom on another element's site. Nearest to the guest are 2 O at 1.81 to 1.92 Å."}, "B": {"r2SCAN_energy_eV": 0.01, "is": "Ge 0.6 Å from a site of Cu, with a displaced Cu atom 2.4 Å from it. Nearest to the guest are 2 O at 1.81 to 1.95 Å."}, "C": {"r2SCAN_energy_eV": 0.05, "is": "Ge 0.6 Å from a site of Cu, with a displaced Cu atom 2.3 Å from it. Nearest to the guest are 2 O at 1.76 to 1.94 Å."}, "D": {"r2SCAN_energy_eV": 0.08, "is": "Ge 0.4 Å from a site of Cu, with a displaced O atom 1.8 Å from it, and a host atom on another element's site. Nearest to the guest are 1 O at 1.79 Å and 2 O at 2.13 to 2.22 Å."}, "E": {"r2SCAN_energy_eV": 0.1, "is": "Ge 0.8 Å from a site of Cu, with a displaced O atom 1.8 Å from it, and a host atom on another element's site. Nearest to the guest are 3 O at 1.83 to 2.02 Å."}, "F": {"r2SCAN_energy_eV": 0.13, "is": "Ge 0.9 Å from a site of Cu, with a displaced O atom 1.8 Å from it, and a host atom on another element's site. Nearest to the guest are 2 O at 1.78 to 1.92 Å."}, "G": {"r2SCAN_energy_eV": 0.14, "is": "Ge 0.5 Å from a site of Cu, with a displaced Cu atom 3.1 Å from it. Nearest to the guest are 1 O at 1.77 Å and 1 O at 1.99 Å."}, "H": {"r2SCAN_energy_eV": 0.16, "is": "Ge 0.9 Å from a site of Cu, with a displaced O atom 1.8 Å from it. Nearest to the guest are 1 O at 1.77 Å."}, "I": {"r2SCAN_energy_eV": 0.16, "is": "Ge 0.5 Å from a site of O, with a displaced O atom 1.8 Å from it. Nearest to the guest are 1 O at 1.80 Å and 1 Cu at 2.19 Å."}, "J": {"r2SCAN_energy_eV": 0.26, "is": "Ge 0.4 Å from a site of O, with a displaced O atom 1.9 Å from it. Nearest to the guest are 1 O at 1.87 Å and 2 Cu at 2.20 to 2.25 Å."}, "K": {"r2SCAN_energy_eV": 0.41, "is": "Ge 0.8 Å from a site of O, with a displaced O atom 1.8 Å from it. Nearest to the guest are 1 O at 1.82 Å and 2 Cu at 2.19 Å."}, "L": {"r2SCAN_energy_eV": 0.55, "is": "Ge between the sites. Nearest to the guest are 1 O at 1.95 Å and 2 Cu at 2.20 to 2.33 Å."}, "M": {"r2SCAN_energy_eV": 0.56, "is": "Ge 0.7 Å from a site of Cu, with a displaced Cu atom 2.3 Å from it. Nearest to the guest are 1 O at 1.96 Å and 2 Cu at 2.30 to 2.40 Å."}, "N": {"r2SCAN_energy_eV": 0.61, "is": "Ge 0.8 Å from a site of Cu, with a displaced Cu atom 2.2 Å from it. Nearest to the guest are 1 O at 1.94 Å and 1 Cu at 2.25 Å."}}, "hops": [{"hop": 1, "between": ["F", "A"], "largest_moves": "O by 1.2 Å and Ge by 0.5 Å", "r2SCAN_energies_along_it_eV": [0.13, 0.16, 0.1, 0.03, 0.0]}, {"hop": 2, "between": ["F", "B"], "largest_moves": "Cu by 1.2 Å and Ge by 0.6 Å", "r2SCAN_energies_along_it_eV": [0.13, 0.16, 0.21, 0.17, 0.01]}, {"hop": 3, "between": ["H", "B"], "largest_moves": "Cu by 2.8 Å, Cu by 1.1 Å, Cu by 1.1 Å and Ge by 1.0 Å", "r2SCAN_energies_along_it_eV": [0.19, 0.25, 0.32, 0.38, 0.54, 0.4, 0.25, 0.2, 0.2, 0.01]}, {"hop": 4, "between": ["I", "H"], "largest_moves": "Cu by 1.1 Å, Cu by 1.1 Å, Ge by 1.0 Å, Cu by 1.0 Å and O by 0.9 Å", "r2SCAN_energies_along_it_eV": [0.16, 0.18, 0.28, 0.33, 0.4, 0.53, 0.38, 0.23, 0.19]}, {"hop": 5, "between": ["J", "I"], "largest_moves": "Cu by 1.2 Å, O by 1.0 Å and Ge by 0.4 Å", "r2SCAN_energies_along_it_eV": [0.26, 0.36, 0.27, 0.18, 0.16]}, {"hop": 6, "between": ["K", "J"], "largest_moves": "Cu by 1.0 Å and Ge by 0.6 Å", "r2SCAN_energies_along_it_eV": [0.41, 0.41, 0.44, 0.47, 0.34, 0.29, 0.26]}, {"hop": 7, "between": ["N", "K"], "largest_moves": "Cu by 1.1 Å, Ge by 1.0 Å and Cu by 0.9 Å", "r2SCAN_energies_along_it_eV": [0.55, 0.7, 0.59, 0.49, 0.42, 0.4]}, {"hop": 8, "between": ["N", "M"], "largest_moves": "Cu by 2.3 Å, Cu by 1.2 Å and Ge by 0.8 Å", "r2SCAN_energies_along_it_eV": [0.55, 0.58, 0.64, 0.7, 0.84, 0.72, 0.64, 0.59, 0.58, 0.56], "is_the_highest": true}, {"hop": 9, "between": ["M", "L"], "largest_moves": "Cu by 0.9 Å, Cu by 0.9 Å, Ge by 0.8 Å and Cu by 0.8 Å", "r2SCAN_energies_along_it_eV": [0.56, 0.6, 0.61, 0.63, 0.65, 0.6, 0.57]}, {"hop": 10, "between": ["L", "N"], "largest_moves": "Cu by 0.9 Å and Ge by 0.6 Å", "r2SCAN_energies_along_it_eV": [0.55, 0.63, 0.6, 0.57, 0.55]}, {"hop": 11, "between": ["G", "B"], "largest_moves": "Cu by 2.1 Å, Cu by 1.3 Å, Cu by 1.1 Å and Ge by 0.8 Å", "r2SCAN_energies_along_it_eV": [0.14, 0.15, 0.21, 0.27, 0.25, 0.24, 0.11, 0.05, 0.01]}, {"hop": 12, "between": ["G", "G"], "largest_moves": "Ge by 0.4 Å", "r2SCAN_energies_along_it_eV": [0.14, 0.14, 0.14, 0.14, 0.14]}], "a_sequence_of_hops_that_repeats": [1, 2, 3, 4, 5, 6, 7, 8, 9, 10, 7, 6, 5, 4, 3, 11, 12, 11, 2, 1], "at_the_highest_saddle": "Nearest to the guest are 2 O at 2.19 to 2.22 Å, 1 Cu at 2.24 Å and 3 Cu at 2.67 to 2.70 Å.", "in_HSE06": "Its value is from another path than this one, which comes close in r²SCAN."}, "other_spins_with_energies_over_this_lowest_form": [{"unpaired_electrons": 2, "lowest_form_eV": {"r2SCAN_in_the_smaller_cell": 0.2}, "top_of_its_path_eV": {"r2SCAN_in_the_smaller_cell": 0.93}}], "r2SCAN_as_relaxed_by_sites_in_the_supercell_eV": {"96": 0.79, "192": 0.84, "96, for the larger cell's form and saddle": 0.79}, "structures": {"about": "The cells are the host's r²SCAN ones. The atoms are those within 4.5 Å of the guest, in Å from it, as r²SCAN relaxed them. The saddle needn't lie beside the lowest form.", "space_group": "Pn-3m (224)", "conventional_cell_ang": [[4.246, 0.0, 0.0], [0.0, 4.246, 0.0], [0.0, 0.0, 4.246]], "supercell_ang": [[8.491, 8.491, 8.491], [-8.491, 8.491, -8.491], [-8.491, 8.491, 8.491]], "lowest_form": ["Ge 0.00 0.00 0.00", "O 0.38 1.48 -0.96", "O 0.78 -0.96 -1.47", "Cu -1.36 1.97 -0.34", "Cu 1.67 0.66 1.94", "Cu 1.87 -1.89 -0.31", "Cu -0.47 -1.68 2.08", "Cu -2.53 -1.40 -0.27", "Cu 1.62 0.45 -2.50", "O 0.58 -0.41 3.00", "Cu -0.52 -1.76 -2.49", "O -1.56 -2.56 0.83", "O 2.60 1.79 0.81", "Cu -2.75 1.30 1.59", "Cu 1.65 3.05 -0.27", "Cu -2.61 0.85 -2.38", "Cu -0.56 -3.70 -0.21", "Cu -1.18 3.10 1.76", "Cu 3.73 0.75 -0.20", "O -3.59 -0.27 -1.30", "O 2.83 -2.68 1.03", "Cu -0.53 3.15 -2.48", "Cu -0.50 0.70 3.98", "O -1.55 1.91 -3.43", "O -3.45 -0.12 2.70", "O 0.53 4.18 -1.32", "Cu 1.61 -3.64 2.02"], "highest_saddle": ["Ge 0.00 0.00 0.00", "O -1.42 1.35 0.99", "O 1.02 -1.33 -1.46", "Cu -1.56 0.01 -1.60", "Cu -0.30 -1.98 1.76", "Cu 1.78 1.98 -0.35", "Cu 1.92 0.01 1.90", "Cu -2.49 0.17 1.87", "Cu -0.36 2.38 2.03", "Cu 2.06 -2.36 -0.39", "Cu 1.90 -0.15 -2.54", "O 0.78 -1.05 2.95", "O 2.97 1.05 0.73", "Cu -2.46 -2.06 -0.49", "Cu -0.45 2.06 -2.52", "Cu -2.49 2.14 -0.30", "Cu -0.25 -2.13 -2.53", "O -1.37 -3.03 0.67", "O 0.70 3.03 -1.42", "Cu -0.30 0.03 3.98", "Cu 4.01 -0.02 -0.34", "O -3.58 -1.05 -1.62", "O -1.57 1.06 -3.65", "Cu -0.37 -4.17 -0.38", "Cu -0.34 4.18 -0.41"]}, "notes_on_the_results": {"doubts": ["The lowest form's or the saddle's largest moves, in the smaller cell and then in HSE06, add up to over 0.8 Å, so HSE06's value is less sure."]}, "warnings_in_any_run_including_those_set_aside": {"cutoff_below_recommended": "The cutoff of 420 eV is below the recommended 500 eV.", "neb_end_point": "The first end point has a residual force of 0.146 eV/Å, so the barrier from this end point is underestimated.", "barrier_in_doubt": "The path is highest at an end point, so it has no barrier, to the accuracy of force_tolerance.", "lost_moment": "An atom or the cell lost its initial magnetic moment.", "changed_spin": "The magnetic moment of an atom or the cell changed by 0.1 Bohr magnetons between two SCF runs.", "neb_electronic_states": "The barrier may be based on energies from two different electronic states.", "changed_orbitals": "An atom's p, d or f electrons moved to other orbitals or atoms between two SCF runs.", "changed_order": "The magnetic order differs from the initial order or from that of an earlier SCF run."}, "run_times": ["a first look at one charge, with several r²SCAN relaxations side by side, in our DFT code (97 atoms): 379 s on 16 vCPUs (AMD EPYC).", "a stretch of the search, which is many r²SCAN relaxations and elastic bands, in our DFT code, 22 runs (97 to 193 atoms): 273 to 7,714 s each on 16 vCPUs (AMD EPYC, Intel Xeon).", "r²SCAN single point, in our DFT code, 6 runs (97 atoms): 29 to 86 s each on 16 vCPUs (AMD EPYC, Intel Xeon).", "r²SCAN single point, at the higher cutoff and on the finer mesh, in our DFT code, 7 runs (193 atoms): 318 to 369 s each on 16 vCPUs (AMD EPYC).", "relaxations in r²SCAN and then in HSE06, in our DFT code, 3 runs (97 atoms): 167 to 252 s each on 16 vCPUs (AMD EPYC).", "elastic bands in r²SCAN and then in HSE06, with their ends' relaxations, in our DFT code, 4 runs (97 atoms): 1,161 to 2,428 s each on 16 vCPUs (AMD EPYC).", "HSE06 single point, in our DFT code (97 atoms): 131 s on 16 vCPUs (AMD EPYC).", "r²SCAN single points that test a closed shell against spin-polarised states, in our DFT code (193 atoms): 790 s on 16 vCPUs (AMD EPYC).", "r²SCAN and HSE06 single points that test a closed shell against spin-polarised states, in our DFT code, 2 runs (97 atoms): 720 to 760 s each on 16 vCPUs (AMD EPYC)."]}